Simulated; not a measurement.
{"formula": "SrPaBr6", "space_group": "C2/c", "property": "orbital make-up of the electronic states", "method": {"name": "r²SCAN+rVV10, with Löwdin's projections of the states", "program": "our DFT code", "known_error": "In our tests on 61 crystals, our DFT code and VASP agreed within 0.05 eV on a centre and 1 point on a share nine times in ten, but another choice of orbitals often changes a share by 10 to 60% of itself, and typically moves a centre by 0.1 eV, or by 0.3 for an early metal's d and 0.7 for a metal's p."}, "notes": ["Our DFT code projects the states on free atoms' orbitals, made orthogonal by Löwdin's method, and our own script averages over energy, so counts and shares are approximate.", "A shell's centre is the mean energy of the middle 80% of its filled states, over all its element's atoms, and its marks are the means around their 10% and 90% points. Its count includes its share of the bonds, so a formally empty shell has one too.", "Energies are from the valence-band top, and states are counted down to −12 eV, or −17 for Pa 6d and Br 4p. A shell may have gaps between its marks, so its centre is a mean and needn't be a level. Weight in a distant band can pull a mark far out, and the centre too.", "In reality the 5f states of Pa are much changed by spin–orbit coupling and by correlation, which are left out, so their figures are only a rough guide.", "The shares of the highest filled and the lowest empty state are means over any states that are degenerate with them. Those within 0.3 eV can differ, since a flatter band nearby can outweigh that state.", "The rest of the states lies in shells that aren't named, such as most elements' outer s, or in no orbital, as between the atoms. Most metals' empty p shells aren't projected on, so their neighbours' counts and shares take in part of that weight.", "The empty d shell of Sr is projected on for the shares, and not for the counts.", "The d shells of Sr and Pa are wide enough to take in part of the neighbours' states, so their weight in the filled states can be too high.", "These states are calculated without spin–orbit coupling, which would split Br 4p.", "The remaining notes are on the crystal's structure and ground state.", "Few compounds of Pa have been made, so a missing competing phase is likelier than usual.", "A partly filled 5f shell has several states in r²SCAN, and a calculation can end in one that is up to 0.1 eV per atom above the lowest, with another gap and another ranking of the magnetic orders.", "r²SCAN puts the filled 5f levels of protactinium too high and the empty ones too low, so the real gap may be much wider than r²SCAN's, as it was by 1.5 to 2 eV in our tests of three dioxides.", "With spin–orbit coupling a gap in r²SCAN+rVV10 is usually too narrow, so it needn't be nearer the real one than the gap without.", "r²SCAN+rVV10 can choose the wrong magnetic order, or give one to a crystal that really has none."], "caution": "The crystal's structure or ground state is in some doubt; see the notes after the results.", "structure": {"cell": {"a": 7.559, "b": 12.886, "c": 12.813, "beta": 101.65}, "sites": [["Sr", "4e", 0, 0.082, 0.25], ["Pa", "4e", 0, 0.417, 0.25], ["Br", "8f", 0.1068, 0.262, 0.1217], ["Br", "8f", 0.1138, 0.4265, 0.6265], ["Br", "8f", 0.1503, 0.0824, 0.6212]], "relaxed_in": "r²SCAN+rVV10", "starting_structure": "a guess, made by putting other elements into another crystal's structure, and relaxing or resizing it with learned potentials"}, "values": {"filled_shells": {"Pa 6d": {"electrons_per_atom": 2.2, "centre_eV": null, "lower_mark_eV": null, "upper_mark_eV": -3.4}, "Pa 5f": {"electrons_per_atom": 1.8, "centre_eV": -1.3, "lower_mark_eV": -3.3, "upper_mark_eV": 0.0}, "Br 4p": {"electrons_per_atom": 5.4, "centre_eV": -3.36, "lower_mark_eV": -4.4, "upper_mark_eV": -2.6}}, "shares_within_0.3_eV_of_the_valence_band_top_percent": {"Pa 5f": 99}, "shares_within_0.3_eV_of_the_conduction_band_bottom_percent": {"Pa 5f": 86, "Br 4p": 10, "Sr 4d": 2, "the rest": 2}, "shares_of_the_highest_filled_state_percent": {"Pa 5f": 100}, "shares_of_the_lowest_empty_state_percent": {"Pa 5f": 87, "Br 4p": 9, "Sr 4d": 2, "the rest": 2}, "other_spins_edge_below_the_valence_band_top_eV": 2.32, "other_spins_edge_above_the_conduction_band_bottom_eV": 0.41, "top_and_bottom_have_opposite_spins": false}, "ground_state": {"method": "r²SCAN+rVV10", "program": "our DFT code", "energy_above_hull_meV_per_atom": 29, "magnetic_order": "ferromagnetic", "kind_of_order_is_decided_in_this_method": false}, "notes_on_the_results": {"notes": ["Part of Pa 6d lies far down, among the s bands, which pull its lower mark down to −15.6 eV, and can pull its centre too, which comes out at −5.61 eV, so neither is given as a value.", "The remaining notes are on the crystal's structure and ground state.", "The ground state's moments on protactinium are the spins alone, without the orbital moments that spin–orbit coupling brings. The real moments on protactinium, and their order, may be quite different, or they may vanish.", "The magnetic order is undecided, since the lowest states are too close to rank with confidence."]}, "run_times": {"this_property": ["Our DFT code, r²SCAN+rVV10 single point with density of states, 2 runs (16 atoms, 48 k-points, 405-point k-mesh for the density of states, spin-polarised): 92 s to 3.1 min each on 16 vCPUs.", "Of these, the runs added for the analysis of the shells (methods run: r²SCAN+rVV10) used 25 vCPU-minutes.", "Of these, the runs added for the analysis of the band edges (methods run: r²SCAN+rVV10) used 50 vCPU-minutes.", "A calculation may also rest on runs that weren't added for it."]}}